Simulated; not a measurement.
{"formula": "Cu3Ag", "space_group": "C2/m", "property": "Bader charges", "method": {"name": "r²SCAN, with Bader's analysis of the density", "program": "our DFT code", "known_error": "In our tests on over 100 crystals, our DFT code's and VASP's mean charges of an element differed by 0.01 e in the median, and by about 0.3 e at most, in perchlorates, where our DFT code's match a calculation with all the electrons."}, "notes": ["Sites are numbered by element in the order of the structure's list, and are given only where an element's atoms differ by 0.05 e or more.", "A Bader charge is not an oxidation state: in a salt it's usually smaller, and in an alloy it also counts how the atoms share the space.", "Our own script averages the atoms' charges, and gives any maximum of the density on a bond between two like atoms of a non-metal or metalloid to those atoms.", "Electrons between the atoms, as in an electride, count as an atom's unless the density has a maximum there."], "caution": "The crystal's structure or ground state is in some doubt; see the notes after the results.", "values": {"mean_charges_e": {"Cu": 0.04, "Ag": -0.12}, "charges_of_unlike_sites_e": {"Cu1": 0.04, "Cu2": 0.07, "Cu3": 0.01}, "mean_basin_volumes_Å3": {"Cu": 12.0, "Ag": 15.9}}, "structure": {"cell": {"a": 8.396, "b": 3.672, "c": 7.446, "beta": 115.26}, "sites": [["Cu", "4i", 0.1241, 0, 0.1694], ["Cu", "4i", 0.1327, 0, 0.7128], ["Cu", "4i", 0.3727, 0, 0.0554], ["Ag", "4i", 0.3806, 0, 0.5748]], "relaxed_in": "r²SCAN", "starting_structure": "a calculated one from the Open Quantum Materials Database"}, "ground_state": {"method": "r²SCAN", "program": "our DFT code", "energy_above_hull_meV_per_atom": 86, "magnetic_order": "none"}, "notes_on_the_results": {"notes": ["The remaining notes are on the crystal's structure and ground state.", "Another structure of this formula, one from OQMD in space group P4/nmm, lies 29 meV per atom below the crystal."]}, "run_times": {"this_property": ["Our DFT code, r²SCAN single point with Bader charges (8 atoms, 980 k-points): 19 s on 16 vCPUs (AMD EPYC)."]}}